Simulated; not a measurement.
{"fragment": "BHI2", "formula": "BHI2", "face": "Mo(110)", "about": "Part of a network of reactions for the thermal atomic layer deposition of Mo on itself. The slab was cut from the crystal at rev-vdW-DF2's lattice (a = 3.149 Å), and is 6.7 Å thick, with its lowest 50% of atoms held. In rev-vdW-DF2's tests of this slab with Cl, CO and an adatom, a finer k-mesh than the energies' moved an energy of adsorption by up to 0.03 eV (1.5%), a wider cell (where the site was the same) by 0.02 eV (0.8%), and more held layers by 0.02 eV (0.9%), where the percentages are of those energies' mean size. ", "method": "Plane-wave PAW DFT. rev-vdW-DF2 made the structures and vibrations, from starts that learned potentials proposed, and r²SCAN+rVV10, optB88-vdW and RPBE are single points on those structures. optB88-vdW is close kin to rev-vdW-DF2, so their agreement shows little, and RPBE has no dispersion, so it binds large fragments too weakly. A star marks what is adsorbed. Each fragment is alone in its cell on a clean face, where a film that grows is crowded and rough. Energies are electronic, with no zero-point energy unless they say so. The slab is Mo64, with its lowest 32 atoms held, in a cell of 1.12 nm² by 25 Å, with a dipole correction. Its k-mesh is 2×2 shifted for structures and 3×3 for energies, which are extrapolated from a Gaussian smearing of 0.2 eV. Each energy had a search for lower electronic states. rev-vdW-DF2's also tested for a magnet, and the other methods have spin only where it found one. Free molecules and solids were relaxed in rev-vdW-DF2 too, in cells and meshes of their own, and each method has one cutoff for them and the slab. Atoms count as bonded within 1.22 times the sum of their covalent radii plus 0.1 Å, and hollows of different stacking aren't told apart. Wavenumbers are with the slab held still, so by the reduced mass the stretch of a bond to one of its atoms is too low, by up to about half where that atom is much the lighter.", "search": "The learned potential PET-MAD relaxed 112 starts, which were made by docking it at random sites. It then tried 64 changes to the lowest. Another learned potential relaxed 144 more starts. DFT relaxed 5 of the proposed structures.", "known_errors": ["Against 9 binding energies of H, O and small molecules on Ru, Rh and Ir, derived from measurements, the mean absolute error was 0.33 eV (29% of the mean size) in rev-vdW-DF2, 0.49 (43%) in r²SCAN+rVV10, 0.33 (29%) in optB88-vdW and 0.29 (25%) in RPBE. In rev-vdW-DF2, all of them were too strong. RPBE's error is mostly that of NH₃ and two alkanes, which it binds too weakly or not at all. In rev-vdW-DF2, 7 differences between them of over 0.2 eV (0.61 on average) were 25% off, and 100% had the right sign. So rev-vdW-DF2 missed our pass mark (0.2 eV and 25%, with differences under 50% off and 85% right in sign). Trends between faces are barely tested. No measured case had a halogen, a precursor or a large ligand, or was on Mo or a compound.", "A random 75 early fragments were searched again, about three times as hard and from another seed. In rev-vdW-DF2 that found a state over 0.1 eV lower (3% of a mean formation energy) in 6 of them, by at most 0.8 eV. The larger ones among them had had about 50 to 65 starts on PET-MAD, where later ones have 112."], "first_starts_that_became_something_else_on_PET-MAD": {"BH* + 2 I*": 102, "BHI* + I*": 7, "B* + H* + 2 I*": 1}, "adsorption_energy_eV": {"reaction": "BHI2(g) → BHI2*", "rev-vdW-DF2": -1.4, "r²SCAN+rVV10": -1.55, "optB88-vdW": -1.37, "RPBE": -0.33, "range": "1.22 eV, 105% of their mean size (0.18 eV without RPBE)", "signs": "agree"}, "formation_energy_eV": {"reaction": "2 HI(g) + BH3(g) → BHI2* + 2 H2(g)", "rev-vdW-DF2": -2.67, "r²SCAN+rVV10": -2.8, "optB88-vdW": -2.63, "RPBE": -1.48, "range": "1.32 eV, 55% of their mean size (0.17 eV without RPBE)", "signs": "agree"}, "desorption": {"about": "Whole, by detailed balance with an ideal gas, assuming that every collision sticks with no barrier, on 15 sites a nm². It may react sooner. The adsorbate's atoms vibrate harmonically on a rigid slab, with imaginary modes and those under 50 cm⁻¹ raised to that, which understates the entropy of what is loosely bound.", "°C": [200, 300, 400], "rev-vdW-DF2_zero_point_change_on_adsorbing_eV": -0.0, "free_energy_of_adsorption_at_10_Pa_eV": {"rev-vdW-DF2": [-0.12, 0.14, 0.39], "r²SCAN+rVV10": [-0.26, -0.01, 0.24], "optB88-vdW": [-0.09, 0.17, 0.42]}, "log10_rate_constant_per_s": {"rev-vdW-DF2": [2.4, 4.9, 6.5], "r²SCAN+rVV10": [0.9, 3.6, 5.4], "optB88-vdW": [2.8, 5.1, 6.8], "range": [1.9, 1.5, 1.4]}, "unbound_at_this_structure_or_too_weakly_bound_for_a_rate_in": ["RPBE"]}, "in_rev-vdW-DF2": {"bonded": "I to 3 Mo; I to 1 Mo", "bonds_to_the_slab_Å": {"I1–Mo(s)": [2.87, 2.95, 3.4], "I4–Mo(s)": [2.82]}, "own_bonds_Å": {"I1–B2": 2.18, "B2–H3": 1.19, "B2–I4": 2.13}, "bader_charge_e": -0.19, "bader_charges_e": {"I1": -0.23, "B2": 0.81, "H3": -0.57, "I4": -0.21}, "work_function_eV": {"clean": 4.84, "with_it": 4.25}, "d_band_centre_of_the_bonded_atoms_when_clean_eV": -0.21, "largest_move_of_a_slab_atom_Å": 0.07, "wavenumbers_cm-1": "19 38 46 84 91 104 134 416 445 569 818 2633", "poses_and_their_eV_above_it_on_the_structures_mesh": [["I to 2 Mo (×2)", -0.01], ["I to 3 Mo; I to 1 Mo", 0.0], ["I to 1 Mo (×2)", 0.01]], "structure_Å": "I1 0.00 0.00 2.55; B2 0.09 1.80 3.78; H3 -0.15 1.74 4.95; I4 0.69 3.59 2.79; Mo(s) -0.54 -2.13 -0.04; Mo(s) -1.48 0.52 0.05; Mo(s) 1.31 0.44 0.04; Mo(s) 0.39 3.11 0.03"}, "doubts": ["Some of these results are doubtful; see the notes after them."], "notes_on_the_results": {"doubts": ["In DFT 2 of its 5 starts didn't stay whole, and the lowest of those became BH* + 2 I*, so this minimum may be a high and short-lived one, whose energy is no guide to how strongly the face binds it."]}, "run_times": ["a search for a fragment's poses with the learned potential PET-MAD (68 atoms): 519 s on 16 vCPUs (Intel Xeon).", "relaxations with a learned potential, and not DFT (68 atoms): 12 s on one shared H100.", "rev-vdW-DF2 relaxation of a slab, 6 runs (64 to 68 atoms): 29 to 647 s each on 16 vCPUs (AMD EPYC, Intel Xeon).", "rev-vdW-DF2 single point on a slab, with a search for lower electronic states, 4 runs (64 to 68 atoms): 20 to 719 s each on 16 vCPUs (AMD EPYC, Intel Xeon).", "r²SCAN+rVV10 single point on a slab, with a search for lower electronic states, 2 runs (64 to 68 atoms): 166 to 197 s each on 16 vCPUs (AMD EPYC).", "optB88-vdW single point on a slab, with a search for lower electronic states, 2 runs (64 to 68 atoms): 41 to 82 s each on 16 vCPUs (AMD EPYC, Intel Xeon).", "RPBE single point on a slab, with a search for lower electronic states, 2 runs (64 to 68 atoms): 45 to 112 s each on 16 vCPUs (AMD EPYC, Intel Xeon).", "rev-vdW-DF2 force constants of an adsorbate by finite differences in the DFT code (68 atoms): 359 s on 16 vCPUs (AMD EPYC)."]}